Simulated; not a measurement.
{"subject": "Segregation of S in place of Ti to the coincidence interface of C54 TiSi2(001) with bcc Ta(110)", "series": ["Guests in place of Ti at the coincidence interface of C54 TiSi2(001) with bcc Ta(110), in which the guest changes", "S in place of Ti at the interfaces of TiSi2 (C54), in which the other material or the faces that meet changes"], "method": "Plane-wave PAW r²SCAN, at a cutoff of 360 eV, with no spin–orbit coupling, zero-point energy or entropy. The periodic cell has 168 sites and one guest for every 1.18 nm² of the interface, 8.2 Å from its images. Its size is fixed, and its second interface, whose atoms are held, is 13.0 Å away across the TiSi2. The learned potential PET-MAD proposed forms at the interface from 59 starts. r²SCAN relaxed 8 of those forms, mostly the likeliest to be lowest. The perfect crystal, in a cell of 96 sites, was searched likewise. Throughout, the perfect crystal included, the guest replaces one Ti atom. It may prefer another sort of site, which isn't compared here. A guest beside a vacancy wasn't tried, and a large one may lie lower there. Nor was it tried on the sites of the Ta or inside that, where it may lie lower. Relaxations ran to 0.015 eV/Å, looser than the program's default, on 3 k-points with a Gaussian smearing of 0.25 eV. Each energy is a single point on 22 k-points, at a smearing of 0.15 eV, with a search for lower electronic states, extrapolated to no smearing. In those the program solves a few k-points and interpolates to the rest, which isn't its default, and the search's trials take a coarser mesh. The other cells' meshes are about as dense. The other methods are such single points on r²SCAN's lowest structures, scaled to their own volume of TiSi2: PBEsol (330 eV, lengths × 0.996) and RPBE (330 eV, lengths × 1.0114). Neighbours are an element's atoms up to 1.25 times as far as its nearest. A segregation energy is a form's energy less that of the guest's lowest form in the perfect crystal, so a negative one means that the interface binds it. Whether the guest would dissolve or precipitate isn't tested.", "known_errors": "In our tests on 6 cases at interfaces, twice the area moved the lowest segregation energy by 0.04 eV on average (8% of the mean size, and at most 0.11 eV), and the change in the work of separation by 0.07 eV on average (8% of the mean size, and at most 0.18 eV). Harder searches on other potentials found a form over 0.05 eV lower, in the bulk or at the interface, in none of 20 random cases, and on the faces in 4 of 20. None of those tests had a compound wire or SiO2. ", "lab_check": "Too few measurements could be compared to pass or fail our segregation energies at interfaces. Against the only one, a loosely measured enthalpy at Al's interface with Al₂O₃, r²SCAN bound the guest too weakly, by 57% of the measured size.", "clean_interface": {"method": "r²SCAN", "surface_cells_of_wire_and_partner": [6, 15], "angle_between_their_shortest_lattice_vectors_deg": 10.7, "wire_strain_percent": 0, "partner_principal_strains_percent": [1.6, 0.2], "wire_thickness_A": 13.0, "partner_thickness_A": 9.3, "wire_atoms_in_a_full_layer": 18, "wire_atoms_added_at_the_interface": 0, "wires_outer_layers": [{"atoms": 18, "spacing_from_the_partners_first_layer_A": 2.25}], "pairs_across_the_interface": {"Si-Ta": {"shortest_A": 2.52, "within_3.37_A": {"pairs_per_nm2": 28.8, "mean_A": 2.77}}, "Ti-Ta": {"shortest_A": 2.63, "within_3.96_A": {"pairs_per_nm2": 22.9, "mean_A": 3.26}}}, "work_of_separation_J_m2": 3.99, "work_of_adhesion_against_a_perfect_face_J_m2": 3.99, "work_of_parting_one_layer_within_the_wire_J_m2": 2.99, "found_by": "learned potentials' searches over translations and the number of the wire's formula units, with the lowest forms relaxed in r²SCAN. The orientation and termination were chosen, and the interface was kept sharp."}, "in_the_perfect_crystal": [{"form": "in place of Ti", "r²SCAN": {"site_without_the_guest": {"neighbours": "10 Si at a mean 2.67 Å and 4 Ti at a mean 3.19 Å", "Voronoi_volume_A3": 14.0}, "guest_off_that_site_A": 0.98, "guest_to_neighbours_A": {"Si": [2.15, 2.15], "Ti": [2.62, 2.62]}, "guest_Voronoi_volume_A3": 15.4, "largest_move_of_the_host_A": 0.37, "guest_Bader_charge_e": -1.48}}], "at_the_interface": [{"form": "in place of Ti, 0.7 Å from the plane (the roomiest site)", "such_places_per_nm2": 0.85, "r²SCAN": {"site_without_the_guest": {"neighbours": "6 Si at a mean 2.68 Å, 2 Ti at a mean 3.01 Å and 4 Ta at a mean 3.15 Å", "Voronoi_volume_A3": 16.0}, "guest_off_that_site_A": 0.9, "guest_to_neighbours_A": {"Ta": [2.44, 2.5, 2.51], "Si": [2.58, 3.01, 3.04, 3.04, 3.17], "Ti": [2.81]}, "guest_Voronoi_volume_A3": 16.9, "largest_move_of_the_host_A": 1.01, "guest_Bader_charge_e": -1.13, "segregation_energy_eV": -3.26}}, {"form": "off its site, 0.8 Å from the plane, with one Ti site left empty 2.4 Å away", "such_places_per_nm2": 0.85, "r²SCAN": {"site_without_the_guest": {"neighbours": "8 Si at a mean 2.72 Å, 2 Ta at a mean 2.92 Å and 2 Ti at a mean 3.18 Å", "Voronoi_volume_A3": 15.3}, "guest_off_that_site_A": 2.4, "guest_to_neighbours_A": {"Si": [2.29], "Ta": [2.39, 2.63, 2.7], "Ti": [2.45, 2.65]}, "guest_Voronoi_volume_A3": 15.2, "largest_move_of_the_host_A": 2.12, "guest_Bader_charge_e": -1.36, "segregation_energy_eV": -3.2}}, {"form": "in place of Ti, 0.5 Å from the plane", "such_places_per_nm2": 0.85, "r²SCAN": {"site_without_the_guest": {"neighbours": "8 Si at a mean 2.70 Å, 2 Ta at a mean 2.93 Å and 2 Ti at a mean 3.17 Å", "Voronoi_volume_A3": 15.1}, "guest_off_that_site_A": 1.15, "guest_to_neighbours_A": {"Ta": [2.35, 2.58, 2.7], "Si": [2.4, 2.47], "Ti": [2.88]}, "guest_Voronoi_volume_A3": 15.9, "largest_move_of_the_host_A": 0.45, "guest_Bader_charge_e": -1.2, "segregation_energy_eV": -2.86}}, {"form": "in place of Ti, 0.7 Å from the plane", "such_places_per_nm2": 0.85, "r²SCAN": {"site_without_the_guest": {"neighbours": "7 Si at a mean 2.61 Å, 3 Ta at a mean 2.99 Å and 2 Ti at a mean 3.21 Å", "Voronoi_volume_A3": 15.1}, "guest_off_that_site_A": 1.13, "guest_to_neighbours_A": {"Si": [2.33, 2.59, 2.69], "Ta": [2.36, 2.52, 2.61], "Ti": [3.04]}, "guest_Voronoi_volume_A3": 15.8, "largest_move_of_the_host_A": 0.54, "guest_Bader_charge_e": -1.26, "segregation_energy_eV": -2.58}}, {"form": "in place of Ti, 0.8 Å from the plane", "such_places_per_nm2": 0.85, "r²SCAN": {"site_without_the_guest": {"neighbours": "7 Si at a mean 2.64 Å, 3 Ta at a mean 3.00 Å and 3 Ti at a mean 3.19 Å", "Voronoi_volume_A3": 15.2}, "guest_off_that_site_A": 1.16, "guest_to_neighbours_A": {"Si": [2.4, 2.56], "Ta": [2.49, 2.52, 2.71], "Ti": [2.73]}, "guest_Voronoi_volume_A3": 16.0, "largest_move_of_the_host_A": 1.15, "guest_Bader_charge_e": -1.25, "segregation_energy_eV": -2.45}}, {"form": "in place of Ti, 0.3 Å from the plane", "such_places_per_nm2": 0.85, "r²SCAN": {"site_without_the_guest": {"neighbours": "8 Si at a mean 2.64 Å, 4 Ta at a mean 3.11 Å and 2 Ti at a mean 3.08 Å", "Voronoi_volume_A3": 14.7}, "guest_off_that_site_A": 0.97, "guest_to_neighbours_A": {"Ta": [2.36, 2.36, 2.71, 2.71], "Si": [2.88, 2.9, 2.92, 2.93, 2.95, 2.99, 3.26, 3.33]}, "guest_Voronoi_volume_A3": 15.7, "largest_move_of_the_host_A": 0.2, "guest_Bader_charge_e": -1.14, "segregation_energy_eV": -1.99}}], "lowest_form": {"segregation_energy_eV": {"r²SCAN": -3.26, "PBEsol": -3.15, "RPBE": -2.96}, "agreement": "The methods agree on the sign. In r²SCAN, PBEsol and RPBE the interface binds the guest. They span 0.30 eV, or 9% of the largest."}, "cohesion": {"method": "The cell is parted between its two materials by 13 Å of vacuum, with a dipole correction, and relaxed. The change in the work of separation is the guest's energy on the faces less that in its lowest form at the interface (Rice and Wang's measure), so a positive one strengthens it and a negative one embrittles it. This is ideal brittle parting, with no plasticity, and it matters only as far as the guest gathers there. r²SCAN relaxed 6 of the potential's forms on the faces. The two materials stay joined at the cell's second interface.", "lab_check": "This sort missed its lab check, of the sign of a guest's effect on adhesion. With the guest in the lowest form that counted on either face, r²SCAN (in some cases r²SCAN+rVV10) had the right sign in 12 of 13 cases where it lowers a measured adhesion, and in 6 of 11 where it raises one (3 of 11 before we found values on oxides' faces unsound, and stopped counting them). With the guest kept on the wire's face those were 9 of 13 and 9 of 11. Most of the measurements are loose, and a bare face can be far more reactive than a real one.", "with_the_guest_on_the_face_of_the_wire": {"form": "1.0 Å beyond the outermost plane of the face of TiSi2, with one Ti site left empty 3.2 Å away", "r²SCAN": {"site_without_the_guest": {"neighbours": "7 Si at a mean 2.64 Å and 3 Ti at a mean 3.05 Å"}, "guest_off_that_site_A": 3.22, "guest_to_neighbours_A": {"Si": [2.13], "Ti": [2.46, 2.55]}, "largest_move_of_the_host_A": 0.94, "guest_Bader_charge_e": -1.29, "change_in_work_function_eV": 0.27, "segregation_energy_eV": -5.11}, "change_in_work_of_separation_eV_per_guest": {"r²SCAN": -1.85, "PBEsol": -1.34, "RPBE": -1.77}, "at_this_coverage": {"r²SCAN": {"J_m2": -0.25, "percent_of_the_clean_work": -6.3}}, "agreement": "The methods agree on the sign. In r²SCAN, PBEsol and RPBE it lowers the work of this parting, which isn't the easiest. They span 0.51 eV, or 28% of the largest."}, "with_the_guest_on_the_face_of_the_other_material": {"form": "1.6 Å beyond the outermost plane of the face of Ta, with one Ti site left empty on the other face", "r²SCAN": {"site_without_the_guest": {"neighbours": "6 Si at a mean 2.66 Å and 2 Ti at a mean 2.81 Å"}, "guest_to_neighbours_A": {"Ta": [2.42, 2.42, 2.84, 2.84]}, "largest_move_of_the_host_A": 0.59, "guest_Bader_charge_e": -1.11, "change_in_work_function_eV": 0.02, "segregation_energy_eV": -6.78}, "change_in_work_of_separation_eV_per_guest": {"r²SCAN": -3.52, "PBEsol": -3.08, "RPBE": -3.34}, "at_this_coverage": {"r²SCAN": {"J_m2": -0.48, "percent_of_the_clean_work": -12.0}}, "agreement": "The methods agree on the sign. In r²SCAN, PBEsol and RPBE it lowers the work of separation of the interface. They span 0.44 eV, or 12% of the largest."}, "notes_on_the_results": {"doubts": ["The clean TiSi2 parts more easily within itself, so this isn't where the joint would break, and its own atoms may also gain by staying on the other face."]}}, "structure": {"about": "The lowest form at the interface, relaxed in r²SCAN, in Å, from the guest outwards. The interface is normal to z.", "cell": [[7.115, 4.132, 0.0], [-7.2, 12.397, 0.0], [-0.696, -0.147, 22.299]], "atoms": "S 0.00 0.00 0.00; Ta 1.23 1.24 1.70; Ta -0.21 -1.81 1.70; Ta -1.66 0.58 1.78; Si -0.94 2.39 -0.26; Ti 0.31 1.36 -2.44; Si -2.90 -0.72 -0.40; Si 0.22 -1.34 -2.71; Si 2.61 1.38 -0.71; Si 1.85 -2.58 -0.08; Si -2.00 -0.14 -2.58; Ta 2.66 -1.25 1.94; Si -0.92 -3.52 -0.30; Si 2.51 -0.10 -2.66; Ti 3.80 -0.85 -0.54; Ti 1.46 3.66 -0.52; Si -3.80 1.43 0.04; Ta -0.25 3.65 1.87; Ta 0.52 -0.34 4.06; Ta -3.01 -2.50 1.58; Si -2.05 2.78 -2.54; Ti -2.19 -2.77 -2.51; Ti 2.51 -2.73 -2.71; Si 2.62 2.85 -2.69; Ta -3.06 2.99 2.00; Ta -0.92 2.09 4.17; Si 0.20 -0.01 -4.78; Ta -2.31 -0.95 4.10; Ta 1.23 -4.26 1.95; Si 0.15 -4.13 -2.57; Ta -4.47 -0.07 1.97; Si 0.21 4.15 -2.67; Ti -3.29 3.78 -0.54; Si -0.79 4.99 -0.36; Ti 1.40 -5.06 -0.55; Ta 1.91 2.64 4.19; Ti -4.39 1.38 -2.65; Ti -2.14 1.35 -4.69; Si 3.93 -3.51 -0.90; Si -2.07 -1.39 -4.73; Ta 3.42 0.23 4.12; Ta 1.97 -2.85 4.11; Ta -0.89 -3.38 4.09; Ta -1.56 -4.94 1.78; Si 0.27 2.74 -4.74; Ti 0.26 -2.76 -4.82; Ti 2.62 1.38 -4.76; Si 2.65 -1.35 -4.85; Ta 4.06 -3.82 1.61; Si 5.02 -1.37 -2.69; Ta -3.80 1.53 4.21; Si -5.87 2.19 -0.89; Si 6.03 -2.17 -0.41; Ti -2.15 5.54 -2.62; Ta -1.72 6.10 1.85; Si -4.55 0.01 -4.79; Ta 0.49 5.14 4.15; Ta -5.91 2.52 1.64; Ta -1.60 0.57 6.42; Ta -2.39 4.59 4.18; Si 2.68 -5.48 -2.66; Si -2.19 4.11 -4.76; Ta -0.19 -1.87 6.39; Ta 1.25 1.18 6.45; Si -2.17 -4.13 -4.77; Ta 4.80 -2.31 4.08; Si -4.58 4.15 -2.64; Si 2.59 -4.14 -4.83; Si -0.91 0.72 -6.93; Ta 2.71 -1.29 6.36; Si -4.49 2.79 -4.75; Si 5.03 -4.17 -2.83; Si 3.89 -5.98 -0.34; Ti 1.42 -0.68 -6.97; Ta 0.52 -5.93 4.15; Si 0.29 -5.46 -4.77; Si -0.98 -2.07 -6.94; Si 1.39 2.03 -6.89; Ti 0.20 5.51 -4.82; Ti 0.27 -6.88 -2.63; Ta -4.54 5.54 1.79; Ta -0.21 3.63 6.45; Si -5.78 4.68 -0.34; Ti 5.00 -2.73 -4.86; Ta -3.00 -2.44 6.42; Ta 3.38 -5.34 4.09; Si 0.17 6.98 -2.83; Ta -0.16 -7.41 1.82; Ti -3.31 -0.68 -6.86; Ti -0.99 7.60 -0.62; Ta -3.11 3.03 6.46; Ta -5.26 3.99 4.13; Ti -0.94 3.46 -6.92; Ta 1.21 -4.43 6.38; Si -3.34 2.05 -6.84; Si 1.48 -3.39 -6.97; Ta -4.49 0.02 6.50; Si 3.84 0.70 -6.89; Si 3.77 -2.07 -6.99; Ta -1.59 -4.93 6.43; Ti -0.93 -4.80 -6.93; Ta 4.09 -3.85 6.39; Si 1.46 4.86 -6.88; Ti -4.55 5.52 -4.80; Si -2.15 6.87 -4.87; Ta -0.99 7.61 4.13; Ta 0.58 -0.36 8.77; Ta -0.87 2.16 8.69; Ta -1.70 6.09 6.41; Ta 1.95 -2.87 8.36; Si -3.30 4.88 -6.89; Ta -2.20 -0.95 8.75; Ta -5.94 2.51 6.49; Ti -0.95 -0.68 -9.14; Si 1.45 0.72 -9.09; Ti 3.83 -4.79 -6.97; Si 1.43 -6.16 -6.90; Si -1.02 2.05 -9.09; Ta 3.42 0.09 8.74; Si -0.99 6.22 -6.99; Ta -0.86 -3.33 8.81; Si 1.40 -2.07 -9.17; Si 0.24 -8.20 -4.86; Ta 2.01 2.67 8.95; Ti -5.69 3.46 -6.88; Si -3.29 0.73 -8.99; Ta -4.56 5.48 6.45; Ta -3.72 1.45 8.82; Ti 1.34 3.48 -8.95; Si -0.87 -3.43 -9.09; Ta -0.20 -7.43 6.42; Ti 3.80 -0.64 -9.08; Si 3.81 2.06 -8.95; Si 6.24 -3.41 -6.99; Ta -2.44 4.49 8.69; Ti -3.25 3.44 -8.94; Ta 0.41 5.20 8.82; Ta 4.76 -2.42 8.80; Si -0.89 4.87 -9.11; Ti 1.49 -4.82 -9.08; Ta 0.48 -5.84 8.75; Si 3.89 -3.40 -9.18; Ta 3.32 -5.39 8.77; Si -0.45 -1.59 10.86; Si 1.37 6.20 -9.01; Ta -5.32 3.97 8.95; Si 1.93 -0.03 10.98; Ti -0.52 1.11 11.09; Si 6.15 -2.03 -9.11; Si -3.12 -0.12 11.00; Si -0.37 3.77 10.85; Si 2.59 2.75 -10.86; Si -3.36 6.21 -9.10; Ti 1.95 -2.87 10.98; Si -2.93 2.89 10.85; Ta -1.10 7.60 8.73; Si 1.47 -7.53 -8.96; Ti -2.84 -2.77 11.12; Si -0.36 -4.41 11.05; Si 4.27 -1.33 11.05; Ti -0.96 7.62 -9.16; Ti -4.51 1.41 -11.09; Si 4.36 -4.15 10.85; Si -4.48 4.20 -10.86; Si 1.97 -5.71 10.98; Ti -2.78 5.55 11.09; Si -0.16 6.79 10.98; Ti -0.36 -7.10 11.12"}, "run_times": ["relaxations with the learned potential PET-MAD, which propose the guest's sites, 3 runs (96 to 168 atoms): 74 to 548 s each on 16 vCPUs (AMD EPYC, Intel Xeon).", "r²SCAN relaxation, 30 runs (96 to 168 atoms): 70 to 3,075 s each on 8 vCPUs (AMD EPYC, AMD EPYC 9755, Intel Xeon).", "r²SCAN single point, with a search for lower electronic states, in the DFT code, 2 runs (96 atoms): 284 to 802 s each on 8 vCPUs (AMD EPYC, Intel Xeon).", "PBEsol stresses of the perfect crystal, for its lattice, in the DFT code (6 atoms): 76 s on 16 vCPUs (AMD EPYC).", "PBEsol single point, with a search for lower electronic states, in the DFT code, 2 runs (96 atoms): 134 to 220 s each on 8 vCPUs (AMD EPYC).", "RPBE stresses of the perfect crystal, for its lattice, in the DFT code (6 atoms): 59 s on 16 vCPUs (AMD EPYC).", "RPBE single point, with a search for lower electronic states, in the DFT code, 2 runs (96 atoms): 155 to 164 s each on 8 vCPUs (Intel Xeon).", "r²SCAN single point, with a search for lower electronic states, in the DFT code, 2 runs (168 atoms): 42 to 70 s each on one H200.", "r²SCAN single point, with a search for lower electronic states, in the DFT code, 6 runs (168 atoms): 722 to 2,151 s each on 16 vCPUs (AMD EPYC, AMD EPYC 9755, Intel Xeon).", "PBEsol single point, with a search for lower electronic states, in the DFT code (168 atoms): 227 s on 16 vCPUs (AMD EPYC).", "PBEsol single point, with a search for lower electronic states, in the DFT code, 2 runs (168 atoms): 30 to 33 s each on one H200.", "RPBE single point, with a search for lower electronic states, in the DFT code (168 atoms): 306 s on 16 vCPUs (AMD EPYC).", "RPBE single point, with a search for lower electronic states, in the DFT code, 2 runs (168 atoms): 22 to 27 s each on one H200.", "r²SCAN relaxation, 2 runs (168 atoms): 16 to 17 s each on one H100.", "r²SCAN single point, with a search for lower electronic states, in the DFT code, 2 runs (168 atoms): 77 to 85 s each on one H100.", "PBEsol single point, with a search for lower electronic states, in the DFT code, 2 runs (168 atoms): 29 to 33 s each on one H100.", "RPBE single point, with a search for lower electronic states, in the DFT code, 2 runs (168 atoms): 29 to 35 s each on one H100."]}